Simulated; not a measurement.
{"formula": "Y2Co4AlGe3", "space_group": "P-4m2", "property": "plasma frequency and Fermi velocity", "method": {"name": "r²SCAN", "program": "The DFT code and BoltzTraP2 26.3.1", "known_error": "In our tests on 28 metals, its plasma frequencies missed the measured ones by 13% in the median and were mostly too high, most of all in the magnets Fe and FeSn, at 1.7 and 2.6 times the measured."}, "notes": ["BoltzTraP2 interpolated the bands from 1360 irreducible k-points. The sums over the Fermi surface are at 300 K, without spin–orbit coupling, averaged over magnetic domains. The plasma frequency is Drude's, unscreened. All electrons are taken to have one mean free path λ, which isn't calculated. Correlations that make electrons heavier are left out.", "These are the figures of the magnetic order that is given, and can change much with that order.", "The remaining notes are on the crystal's structure and ground state.", "r²SCAN puts the magnetic metals Cr, Fe and Co too low in energy beside many of their compounds, so one that has been made can seem unstable, most of all where that element is among its competing phases.", "r²SCAN can give a metal moments that are too large, or that the real one lacks, and can choose the wrong order."], "caution": "The crystal's structure or ground state is in some doubt; see the notes after the results.", "structure": {"cell": {"a": 3.969, "c": 10.007}, "sites": [["Y", "2g", 0, 0.5, 0.2516], ["Co", "1a", 0, 0, 0], ["Co", "1b", 0.5, 0.5, 0], ["Co", "2g", 0, 0.5, 0.6342], ["Al", "1c", 0.5, 0.5, 0.5], ["Ge", "1d", 0, 0, 0.5], ["Ge", "2g", 0, 0.5, 0.8687]], "relaxed_in": "r²SCAN", "starting_structure": "a guess, made by putting other elements into a known structure and scaling its cell"}, "values": {"plasma_frequency_eV": 2.26, "rms_fermi_velocity_1e5_m_per_s": 2.08, "resistivity_times_mean_free_path_1e-16_ohm_m2": 21.9, "lowest_plasma_frequency_eV": 1.88, "highest_plasma_frequency_eV": 2.43, "resistivity_times_mean_free_path_along_best_axis_1e-16_ohm_m2": 19.4, "resistivity_times_mean_free_path_along_worst_axis_1e-16_ohm_m2": 29.3}, "ground_state": {"method": "r²SCAN", "program": "dft", "energy_above_hull_meV_per_atom": 106, "magnetic_order": "antiferromagnetic", "kind_of_order_is_decided_in_this_method": false}, "notes_on_the_results": {"notes": ["The plasma frequency is 2.43 eV in the ab plane and 1.88 along c, with a root mean square of 2.26. On their own k-mesh, these sums have 0.71 states per eV and atom at the Fermi level.", "The resistivity times λ is 19.4 × 10⁻¹⁶ Ω m² in the ab plane and 29.3 along c, with a harmonic mean of 21.9.", "The remaining notes are on the crystal's structure and ground state.", "The magnetic order is undecided, since the lowest states are too close to rank with confidence.", "In its magnetic order, a distortion strains the crystal by up to 0.5% and shifts atoms by up to 0.01 Å, which is averaged out in the structure that is given."]}, "run_times": {"this_property": ["r²SCAN single point with band energies, 11 runs (20 atoms, 294 k-points, spin-polarised): from 1.8 min (bands at 67 k-points) to 7.9 min (bands at 340 k-points) on 16 vCPUs, summing to 47 min.", "BoltzTraP2, band interpolation and Boltzmann transport, 4 runs (20 atoms, 18 bands): from 4 s (67 irreducible k-points) to 10 s (1,360 irreducible k-points) on 4 vCPUs (AMD EPYC), summing to 24 s.", "Together these used 13 vCPU-hours."]}}